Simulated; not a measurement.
{"formula": "Yb2RhWO6", "space_group": "C2/m", "property": "electric field gradients and quadrupole couplings", "method": {"name": "r²SCAN+U (U = 3 eV on W)", "program": "dft", "known_error": "In our tests on 74 crystals, none a known magnet or with a U, 83 quadrupole couplings lay typically 10% from the measured ones, but small ones can be far off, and in four salts with nearly degenerate d orbitals Fe's Mössbauer splittings were mostly 1.6 to 3 times too large."}, "notes": ["The gradients are for atoms at rest. Vzz is the tensor's principal value of largest size. A coupling is the size of eQVzz/h, for the isotope's tabulated quadrupole moment Q (Stone, IAEA, INDC(NDS)-0833, 2021). A site's number counts its element's sites in the structure's order.", "Spin–orbit coupling is left out, which can move the gradients at and beside Yb and W. In our tests it moved some heavy elements' by next to nothing, and Bi's in Bi₂Se₃ by over half.", "We haven't compared a gradient at W with measurement, so the known error doesn't cover it.", "The gradients are those of the magnetic state, whose order, uneven filling of the orbitals or slight distortion can give a site a gradient or an asymmetry that the structure's symmetry forbids. Where it makes a site's atoms differ, the largest is given. An NQR line leaves out the hyperfine field of that order, which would split it.", "The remaining notes are on the crystal's structure and ground state.", "r²SCAN binds trivalent Yb too weakly, by about 0.6 eV for each Yb atom beyond its usual error, and divalent YbCl₂ by 0.4, in our tests against measurement. It also puts Yb's filled 4f levels too high, which narrows the gap of a compound of divalent Yb or closes it.", "r²SCAN+U can choose the wrong magnetic order, or give one to a crystal that really has none."], "caution": "Some of these results are doubtful; see the notes after them.", "structure": {"cell": {"a": 11.49, "b": 5.41, "c": 4.859, "beta": 124.35}, "sites": [["Yb", "4i", 0.2255, 0, 0.7395], ["Rh", "2a", 0, 0, 0], ["W", "2d", 0, 0.5, 0.5], ["O", "4i", 0.3331, 0, 0.4826], ["O", "8j", 0.0905, 0.2497, 0.852]], "relaxed_in": "r²SCAN+U (U = 3 eV on W)", "starting_structure": "a calculated one from the Alexandria database"}, "values": {"sites": {"Yb": {"Vzz_1e21_V_per_m2": null}, "Rh": {"Vzz_1e21_V_per_m2": -8.82, "asymmetry": 0.11}, "W": {"Vzz_1e21_V_per_m2": -29.3, "asymmetry": 0.18}, "O1": {"Vzz_1e21_V_per_m2": 2.19, "asymmetry": 0.53, "Vzz_axis": "along b", "isotope": "17O", "quadrupole_coupling_size_MHz": 1.36, "highest_NQR_line_MHz": 0.388}, "O2": {"Vzz_1e21_V_per_m2": 4.1, "asymmetry": 0.57, "Vzz_axis": "towards a neighbouring Rh", "isotope": "17O", "quadrupole_coupling_size_MHz": 2.54, "highest_NQR_line_MHz": 0.721}}}, "ground_state": {"method": "r²SCAN+U", "program": "dft", "energy_above_hull_meV_per_atom": 251, "magnetic_order": "ferromagnetic"}, "notes_on_the_results": {"notes": ["In 10²¹ V/m², Vzz comes out as −23.7 (asymmetry 0.07) at Yb. That isn't given as a value, since the f shell may be partly filled, and this calculation can't be relied on for which of its orbitals are filled.", "By Löwdin's projections, O1's p orbital along the axis of Vzz holds 1.62 electrons, and the two across it 1.65 each on average; O2's p orbital along the axis of Vzz holds 1.58 electrons, and the two across it 1.68 each on average. These counts move charge from anions to cations, so they compare only between sites with like neighbours, and to about 0.03 electron. In our tests an imbalance of under 0.2 electron followed the gradient poorly.", "At Rh and W, a coarser mesh of k-points may change the gradient by up to a quarter, or by 0.04 × 10²¹ V/m² where it is small.", "The remaining notes are on the crystal's structure and ground state.", "The crystal's relaxation moved far from the starting structure.", "Started from a learned potential's guess instead, DFT relaxes the crystal into another form, with space group P-1 and 12.48 Å³ per atom, which is 4 meV per atom lower.", "The crystal comes out as a metal with its U, which suits insulators: a U favours moments, and an order of charges or orbitals that would open a gap can be missed."]}, "run_times": {"this_property": ["r²SCAN+U single point with electric field gradients, 2 runs (10 atoms, spin-polarised): 4.5 min (1,584 k-points) and 6.2 min (3,456 k-points) on 16 vCPUs (Intel Xeon).", "r²SCAN+U single point (10 atoms, 784 k-points, spin-polarised): 56 s on 16 vCPUs (AMD EPYC).", "Together these used 3.1 vCPU-hours."]}}